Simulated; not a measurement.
{"formula": "La3VO5(OH)3", "space_group": "P2_1/m", "property": "surface energy and band edges", "of": {"face": "(1 2 -1)", "termination": "H (out of VOH), with O at 0.60 Å, H at 0.69 Å, O2H at 1.31 Å, O at 1.43 Å, VO (out of VOH) at 1.59 Å and La at 1.84 Å beneath it as cut"}, "method": {"name": "r²SCAN+U (U = 1 eV on V) on a slab, with HSE06 for the band edges that are marked so", "program": "dft", "known_error": "Magnets with a gap are untested, and on ten faces of other crystals ionisation energies were on average 0.8 eV too low in r²SCAN and 0.4 eV off in HSE06, and up to 1.7 and 1.1 too low. No slab in those tests had a U."}, "notes": ["The slab was started in the crystal's magnetic order, and no other was tried at the face.", "The band edges are the crystal's own, and leave out the face's states in the gap.", "The moments are sizes, for each element's outermost atoms, however deep those lie. Each is within a sphere whose radius is about 0.4 of its atom's shortest bond, so a change in that bond at the face changes the value by that alone.", "The cut isn't flat, but goes round some atoms.", "The cut breaks 9.4 La–O (2.38 to 2.62 Å) and 1.9 V–O (1.95 Å) bonds per nm², besides 1.9 H···O (2.09 Å) hydrogen bonds, for the two new faces together.", "The slab is bare and stoichiometric. A learned potential (PET-OMat) chose its cut and starting positions, from which r²SCAN+U relaxed it, with its middle held. A reconstruction may have been missed.", "The remaining notes are on the crystal's structure and ground state.", "r²SCAN+U can choose the wrong magnetic order, or give one to a crystal that really has none.", "A U can give moments to a compound with one d electron that really has none, as it does the metal SrVO₃, and VO₂, whose ions really pair."], "caution": "Some of these results are doubtful; see the notes after them.", "structure": {"cell": {"a": 5.689, "b": 10.685, "c": 6.405, "beta": 104.53}, "sites": [["La", "2e", 0.2235, 0.25, 0.1993], ["La", "4f", 0.3114, 0.0435, 0.6984], ["V", "2e", 0.8092, 0.25, 0.5284], ["O", "2e", 0.4624, 0.25, 0.9118], ["O", "2e", 0.9457, 0.25, 0.7975], ["O", "4f", 0.0112, 0.628, 0.5962], ["O", "4f", 0.2651, 0.021, 0.0692], ["O", "4f", 0.4565, 0.6325, 0.5397], ["H", "2e", 0.6329, 0.25, 0.9133], ["H", "4f", 0.155, 0.5412, 0.0989]], "relaxed_in": "r²SCAN+U (U = 1 eV on V)", "starting_structure": "a calculated one from the Materials Project", "slab": {"atoms": 150, "thickness_A": 17.8, "surface_cell": {"a": 7.42, "b": 14.35, "gamma": 85.3}}}, "values": {"surface_energy_J_per_m2": 0.65, "ionisation_energy_eV": 3.73, "electron_affinity_eV": 1.87, "ionisation_energy_hse06_eV": 4.72, "electron_affinity_hse06_eV": 1.25, "gap_at_face_eV": 1.72, "filled_surface_states_above_valence_top_eV": 0.14, "tensile_surface_stress_averaged_over_directions_N_per_m": 1.4, "outer_atoms_move_out_from_slab_middle_A": {"H": -0.21}, "moment_within_spheres_of_topmost_atoms_μB": {"V": 0.71}, "their_moment_within_spheres_in_the_crystal_μB": {"V": 0.72}}, "ground_state": {"method": "r²SCAN+U", "program": "dft", "energy_above_hull_meV_per_atom": 0, "magnetic_order": "ferromagnetic", "kind_of_order_is_decided_in_this_method": false}, "notes_on_the_results": {"notes": ["Relaxing moves H atoms by up to 1.3 Å, so the values are of a face that has rearranged, and may no longer end as it was cut.", "In HSE06 the crystal and the slab may have their open shells in different states, so its band edges are less sure.", "In the slab's middle, the orbitals that have a U started from the crystal's own filling. Near its faces they went on from a thinner slab's, which had started from that too. The free atoms were slightly shaken. Some or all of the outer V ions ended in another filling than the crystal's. The outer ions' other fillings weren't searched, and one may lie lower.", "The remaining notes are on the crystal's structure and ground state.", "The magnetic order is undecided, since the lowest states are too close to rank with confidence.", "The gap depends on the order: in r²SCAN+U and on the same k-points, another state, with opposed spins and no net moment, has a gap that is 0.05 eV wider."]}, "run_times": {"this_property": ["The learned potential PET-OMat, first guess at the structure, which DFT may not use (30 atoms): 10 s on 4 vCPUs (AMD EPYC).", "The learned potential PET-OMat, screening and relaxations of candidate slabs, 5 runs: from 7 s (at most 96 atoms) to 15 min (at most 96 atoms, 12 faces) on 16 vCPUs (AMD EPYC), summing to 31 min.", "r²SCAN+U relaxation in a fixed cell, 9 runs (spin-polarised): from 48 s (30 atoms, 32 k-points, 6 steps) to 13 min (150 atoms, 6 k-points, cell with vacuum, 8 steps) on 16 vCPUs (AMD EPYC), summing to 44 min.", "r²SCAN+U single point, 12 runs (spin-polarised): from 17 s (30 atoms, 32 k-points) to 5.7 min (180 atoms, 6 k-points, cell with vacuum) on 16 vCPUs, summing to 20 min.", "r²SCAN+U single point with band energies, 3 runs (spin-polarised, cell with vacuum): from 4.5 min (90 atoms, 8 k-points, bands at 22 k-points) to 14 min (180 atoms, 6 k-points, bands at 14 k-points) on 16 vCPUs (AMD EPYC), summing to 28 min.", "r²SCAN+U single point with band energies (30 atoms, 18 k-points, bands at 1 k-point, spin-polarised): 31 s on 4 vCPUs (AMD EPYC).", "HSE06 single point with band energies (30 atoms, 18 k-points, bands at 3 k-points, spin-polarised): 52 s on 16 vCPUs (AMD EPYC).", "HSE06 single point (60 atoms, 6 k-points, spin-polarised, cell with vacuum): 81 min on 16 vCPUs (AMD EPYC).", "HSE06 single point, 2 runs (2 k-points, spin-polarised, cell with vacuum): 39 min (90 atoms) and 64 min (120 atoms) on 32 vCPUs (AMD EPYC).", "Together these used 110 vCPU-hours.", "These runs were for 3 cuts of its faces together."]}}